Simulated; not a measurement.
{"material": "monolayer BiOBr on Cu(111)", "family": "contacts to monolayer semiconductors", "design": {"channel": "BiOBr", "contact": "Cu", "face": null}, "system": "monolayer BiOBr on Cu(111)", "channel": "BiOBr", "contact": "Cu", "contact_structure": "fcc", "contact_face": "(111)", "method": "One unstrained sheet on a slab of the contact, relaxed in r²SCAN+rVV10 by our DFT code, with 0.1 eV of Gaussian smearing, from a structure that the learned potential PET-MAD had chosen and relaxed. The Fermi level and the electrostatic potential are from r²SCAN+rVV10 single points in our DFT code. The work of separation is from r²SCAN+rVV10 single points on the whole and its two parts, in our DFT code. The free sheet's HSE06 band edges, from our DFT code, with spin–orbit shifts from HSE06 runs with and without the coupling in our DFT code, are placed by the electrostatic potential at the sheet's innermost atoms. The values are the cells' weighted mean. The check against measurements used spin–orbit shifts from r²SCAN+rVV10 in VASP, and wasn't repeated with the shifts that are used here.", "check_against_measurements": {"summary": "Against published spectra of 18 monolayers on clean conductors (such as those of Bruix et al.), hole barriers were 0.20 eV off (root mean square, and 0.64 at worst), and the change from one channel to another 0.13 eV off, while three monolayer transistors' electron barriers (Xing et al. and Liu et al.) were 0.16 to 0.63 eV under the calculated ones. The change from one contact to another is much less sure: in those spectra it was 0.23 eV off, no better than predicting no change (0.20), and in devices, mostly of thicker flakes that were calculated as one sheet, it was 0.34 eV off against 0.42, a gain that rests on one laboratory's series, with only 5 of 14 large calculated changes measured at half their size or more. One more measured contact gave no result, as its relaxation didn't settle. A later comparison, with one spectrum each of MoSSe, WSSe, PtTe₂, phosphorene, arsenene and PbI₂ (such as that of Sakano et al.), was worse: their hole barriers were 0.38 eV off (0.73 for phosphorene), and a change of channel 0.41 eV, against 0.73 for predicting none. Beyond those, only the dichalcogenides of Mo and W, PtSe₂, InSe and GaSe were compared. The other properties, the metallic compounds and most of the other contacts weren't.", "properties": {"electron barrier": {"bar": "missed, with an error of 0.23 eV in a change of contact in spectra, against 0.20 for predicting no change, though it met the bar in devices and, over all the spectra, for a change of channel", "least_change_taken_as_resolved": "0.45 eV"}, "hole barrier": {"bar": "missed, with an error of 0.23 eV in a change of contact in spectra, against 0.20 for predicting no change, though it met the bar in devices and, over all the spectra, for a change of channel", "least_change_taken_as_resolved": "0.45 eV"}}, "failed": {"a barrier's change between two contacts, against spectra": "an error in a change of 0.23 eV, against a bar of 0.40 and 0.20 for predicting no change, though it beat that against devices"}}, "limits": "This is an ideal, clean and static contact to an undoped sheet, unlike a metal that is evaporated straight onto one. The free sheet's edges are moved rigidly, which leaves out the contact's screening of the gap and the mixing of their states. Barriers read from transistors can be far lower. Only pure Fe, Co and Ni have spin, and no charge density wave is looked for, though a contact's free top layer can relax into one. The sheet can shift one thin slab's work function by up to about 0.3 eV.", "caution": "Some of these results are doubtful; see the notes after them.", "definitions": "The electron barrier is the sheet's conduction edge less the Fermi level, and the hole barrier the Fermi level less its valence edge. The spacing is between the two facing planes of atoms. The work of separation parts the two without letting either relax.", "free_sheet": {"structure": "matlockite type", "lattice_A": [3.898, 3.898], "ionisation_energy_eV": 7.879, "electron_affinity_eV": 4.886}, "values": {"electron_barrier_eV": -0.479, "hole_barrier_eV": 3.473, "work_function_of_slab_underside_eV": 5.002, "vacuum_level_change_on_adding_sheet_eV": -0.555, "rigid_work_of_separation_J_per_m2": 0.412, "spacing_between_outer_planes_A": 2.821}, "cells": [{"contact_thickness": "5 planes", "contact_strains": [0.0191, -0.0414], "area_A2": 91.19, "weight": 0.5, "values": {"electron_barrier_eV": -0.474, "hole_barrier_eV": 3.467, "work_function_of_slab_underside_eV": 5.003, "vacuum_level_change_on_adding_sheet_eV": -0.551, "rigid_work_of_separation_J_per_m2": 0.402, "spacing_between_outer_planes_A": 2.839}, "largest_force_eV_per_A": 0.01, "structure_from_learned_potential": {"cell_A": [[3.898, 7.797, 0.0], [-7.797, 7.797, 0.0], [0.0, 0.0, 30.714]], "symbols": ["Bi", "Br", "Bi", "O", "O", "Br", "Bi", "Br", "Bi", "O", "O", "Br", "Bi", "Br", "Bi", "O", "O", "Br", "Bi", "Br", "Bi", "O", "O", "Br", "Bi", "Br", "Bi", "O", "O", "Br", "Bi", "Br", "Bi", "O", "O", "Br", "Cu", "Cu", "Cu", "Cu", "Cu", "Cu", "Cu", "Cu", "Cu", "Cu", "Cu", "Cu", "Cu", "Cu", "Cu", "Cu", "Cu", "Cu", "Cu", "Cu", "Cu", "Cu", "Cu", "Cu", "Cu", "Cu", "Cu", "Cu", "Cu", "Cu", "Cu", "Cu", "Cu", "Cu", "Cu", "Cu", "Cu", "Cu", "Cu", "Cu", "Cu", "Cu", "Cu", "Cu", "Cu", "Cu", "Cu", "Cu", "Cu", "Cu", "Cu", "Cu", "Cu", "Cu", "Cu", "Cu", "Cu", "Cu", "Cu", "Cu", "Cu", "Cu", "Cu", "Cu", "Cu", "Cu", "Cu", "Cu", "Cu", "Cu", "Cu", "Cu", "Cu", "Cu", "Cu", "Cu", "Cu", "Cu", "Cu", "Cu", "Cu", "Cu", "Cu", "Cu", "Cu"], "positions_A": [[-7.846, 17.37, 22.116], [-5.892, 19.317, 23.713], [-5.902, 19.32, 19.614], [-7.844, 19.318, 20.843], [-5.898, 17.37, 20.84], [-7.842, 17.392, 17.913], [-7.843, 21.27, 22.116], [-5.896, 23.214, 23.714], [-5.897, 23.217, 19.61], [-7.846, 23.213, 20.837], [-5.897, 21.27, 20.838], [-7.854, 21.243, 17.934], [-7.846, 25.168, 22.11], [-5.898, 27.113, 23.712], [-5.894, 27.113, 19.618], [-7.849, 27.114, 20.836], [-5.894, 25.162, 20.84], [-7.824, 25.136, 17.957], [-3.95, 13.471, 22.112], [-1.998, 15.42, 23.711], [-1.997, 15.412, 19.62], [-3.946, 15.42, 20.84], [-1.996, 13.471, 20.842], [-3.915, 13.456, 17.935], [-3.945, 17.372, 22.11], [-1.997, 19.316, 23.713], [-1.998, 19.318, 19.607], [-3.943, 19.321, 20.833], [-1.998, 17.372, 20.831], [-3.977, 17.386, 17.936], [-3.947, 21.268, 22.108], [-1.996, 23.214, 23.711], [-2.001, 23.223, 19.619], [-3.944, 23.221, 20.837], [-1.997, 21.265, 20.831], [-3.96, 21.305, 17.948], [-4.351, 4.977, 15.302], [-5.286, 7.267, 15.218], [-6.19, 9.549, 15.224], [0.001, -0.082, 15.214], [-0.912, 2.211, 15.303], [-1.837, 4.487, 15.213], [-2.742, 6.803, 15.233], [-3.665, 9.1, 15.317], [-4.6, 11.386, 15.227], [0.702, 4.04, 15.228], [-0.233, 6.327, 15.313], [-1.15, 8.629, 15.252], [-2.062, 10.942, 15.211], [-2.987, 13.218, 15.297], [2.293, 5.884, 15.23], [1.387, 8.158, 15.217], [0.457, 10.454, 15.292], [-1.835, 12.383, 13.197], [-6.65, 6.88, 13.197], [0.229, 1.376, 13.197], [2.522, 7.338, 13.197], [1.605, 9.632, 13.197], [-3.21, 4.128, 13.197], [-4.128, 6.421, 13.197], [-5.045, 8.714, 13.197], [-5.962, 11.007, 13.197], [-0.688, 3.669, 13.197], [-1.605, 5.962, 13.197], [-2.522, 8.256, 13.197], [-3.44, 10.549, 13.197], [-4.357, 12.842, 13.197], [0.917, 5.504, 13.197], [0.0, 7.797, 13.197], [-0.917, 10.09, 13.197], [-3.21, 11.925, 11.133], [-4.128, 14.218, 11.133], [2.752, 8.714, 11.133], [1.147, 6.88, 11.133], [0.229, 9.173, 11.133], [-0.688, 11.466, 11.133], [-5.504, 5.962, 11.133], [-6.421, 8.256, 11.133], [0.459, 2.752, 11.133], [-2.064, 3.21, 11.133], [-2.981, 5.504, 11.133], [-3.898, 7.797, 11.133], [-4.816, 10.09, 11.133], [2.064, 4.586, 11.133], [-0.459, 5.045, 11.133], [-1.376, 7.338, 11.133], [-2.293, 9.632, 11.133], [-4.586, 11.466, 9.064], [2.293, 5.962, 9.064], [1.376, 8.256, 9.064], [-0.229, 6.421, 9.064], [-1.147, 8.714, 9.064], [-2.064, 11.007, 9.064], [-2.981, 13.301, 9.064], [0.0, 0.0, 9.064], [-0.917, 2.293, 9.064], [0.459, 10.549, 9.064], [-4.357, 5.045, 9.064], [-5.274, 7.338, 9.064], [-6.192, 9.632, 9.064], [0.688, 4.128, 9.064], [-1.835, 4.586, 9.064], [-2.752, 6.88, 9.064], [-3.669, 9.173, 9.064], [-5.962, 11.007, 7.0], [0.917, 5.504, 7.0], [0.0, 7.797, 7.0], [-1.605, 5.962, 7.0], [-2.522, 8.256, 7.0], [-3.44, 10.549, 7.0], [-4.357, 12.842, 7.0], [2.522, 7.338, 7.0], [1.605, 9.632, 7.0], [-0.917, 10.09, 7.0], [-1.835, 12.383, 7.0], [-6.65, 6.88, 7.0], [0.229, 1.376, 7.0], [-0.688, 3.669, 7.0], [-3.21, 4.128, 7.0], [-4.128, 6.421, 7.0], [-5.045, 8.714, 7.0]]}, "structure_after_dft": {"cell_A": [[3.898, 7.797, 0.0], [-7.797, 7.797, 0.0], [0.0, 0.0, 30.714]], "symbols": ["Bi", "Br", "Bi", "O", "O", "Br", "Bi", "Br", "Bi", "O", "O", "Br", "Bi", "Br", "Bi", "O", "O", "Br", "Bi", "Br", "Bi", "O", "O", "Br", "Bi", "Br", "Bi", "O", "O", "Br", "Bi", "Br", "Bi", "O", "O", "Br", "Cu", "Cu", "Cu", "Cu", "Cu", "Cu", "Cu", "Cu", "Cu", "Cu", "Cu", "Cu", "Cu", "Cu", "Cu", "Cu", "Cu", "Cu", "Cu", "Cu", "Cu", "Cu", "Cu", "Cu", "Cu", "Cu", "Cu", "Cu", "Cu", "Cu", "Cu", "Cu", "Cu", "Cu", "Cu", "Cu", "Cu", "Cu", "Cu", "Cu", "Cu", "Cu", "Cu", "Cu", "Cu", "Cu", "Cu", "Cu", "Cu", "Cu", "Cu", "Cu", "Cu", "Cu", "Cu", "Cu", "Cu", "Cu", "Cu", "Cu", "Cu", "Cu", "Cu", "Cu", "Cu", "Cu", "Cu", "Cu", "Cu", "Cu", "Cu", "Cu", "Cu", "Cu", "Cu", "Cu", "Cu", "Cu", "Cu", "Cu", "Cu", "Cu", "Cu", "Cu", "Cu"], "positions_A": [[-7.844, 17.37, 22.171], [-5.894, 19.319, 23.753], [-5.896, 19.32, 19.675], [-7.844, 19.319, 20.913], [-5.896, 17.37, 20.911], [-7.842, 17.375, 18.047], [-7.844, 21.268, 22.171], [-5.896, 23.217, 23.754], [-5.895, 23.218, 19.675], [-7.845, 23.216, 20.91], [-5.895, 21.27, 20.912], [-7.848, 21.263, 18.049], [-7.844, 25.167, 22.169], [-5.897, 27.116, 23.753], [-5.894, 27.115, 19.675], [-7.845, 27.114, 20.908], [-5.894, 25.166, 20.912], [-7.834, 25.155, 18.05], [-3.946, 13.471, 22.168], [-1.999, 15.421, 23.752], [-1.997, 15.418, 19.675], [-3.946, 15.421, 20.91], [-1.996, 13.471, 20.911], [-3.935, 13.465, 18.056], [-3.945, 17.37, 22.168], [-1.997, 19.319, 23.752], [-1.997, 19.319, 19.675], [-3.946, 19.321, 20.909], [-1.997, 17.37, 20.907], [-3.958, 17.375, 18.053], [-3.945, 21.269, 22.169], [-1.995, 23.217, 23.752], [-1.997, 23.22, 19.674], [-3.945, 23.219, 20.91], [-1.996, 21.267, 20.907], [-3.952, 21.28, 18.049], [-4.358, 4.961, 15.236], [-5.283, 7.257, 15.194], [-6.192, 9.545, 15.204], [-0.001, -0.088, 15.199], [-0.92, 2.208, 15.229], [-1.837, 4.492, 15.193], [-2.748, 6.796, 15.203], [-3.668, 9.088, 15.247], [-4.596, 11.382, 15.197], [0.695, 4.037, 15.197], [-0.232, 6.331, 15.246], [-1.151, 8.625, 15.208], [-2.065, 10.928, 15.192], [-2.981, 13.212, 15.228], [2.291, 5.879, 15.206], [1.38, 8.162, 15.193], [0.458, 10.459, 15.228], [-1.835, 12.383, 13.165], [-6.65, 6.88, 13.165], [0.229, 1.376, 13.165], [2.522, 7.338, 13.165], [1.605, 9.632, 13.165], [-3.21, 4.128, 13.165], [-4.128, 6.421, 13.165], [-5.045, 8.714, 13.165], [-5.962, 11.007, 13.165], [-0.688, 3.669, 13.165], [-1.605, 5.962, 13.165], [-2.522, 8.256, 13.165], [-3.44, 10.549, 13.165], [-4.357, 12.842, 13.165], [0.917, 5.504, 13.165], [0.0, 7.797, 13.165], [-0.917, 10.09, 13.165], [-3.21, 11.925, 11.101], [-4.128, 14.218, 11.101], [2.752, 8.714, 11.101], [1.147, 6.88, 11.101], [0.229, 9.173, 11.101], [-0.688, 11.466, 11.101], [-5.504, 5.962, 11.101], [-6.421, 8.256, 11.101], [0.459, 2.752, 11.101], [-2.064, 3.21, 11.101], [-2.981, 5.504, 11.101], [-3.898, 7.797, 11.101], [-4.816, 10.09, 11.101], [2.064, 4.586, 11.101], [-0.459, 5.045, 11.101], [-1.376, 7.338, 11.101], [-2.293, 9.632, 11.101], [-4.586, 11.466, 9.034], [2.293, 5.962, 9.034], [1.376, 8.256, 9.034], [-0.229, 6.421, 9.034], [-1.147, 8.714, 9.034], [-2.064, 11.007, 9.034], [-2.981, 13.301, 9.034], [0.0, 0.0, 9.034], [-0.917, 2.293, 9.034], [0.459, 10.549, 9.034], [-4.357, 5.045, 9.034], [-5.274, 7.338, 9.034], [-6.192, 9.632, 9.034], [0.688, 4.128, 9.034], [-1.835, 4.586, 9.034], [-2.752, 6.88, 9.034], [-3.669, 9.173, 9.034], [-5.962, 11.007, 6.977], [0.917, 5.504, 6.977], [0.0, 7.797, 6.977], [-1.605, 5.962, 6.977], [-2.522, 8.256, 6.977], [-3.44, 10.549, 6.977], [-4.357, 12.842, 6.977], [2.522, 7.338, 6.977], [1.605, 9.632, 6.977], [-0.917, 10.09, 6.977], [-1.835, 12.383, 6.977], [-6.65, 6.88, 6.977], [0.229, 1.376, 6.977], [-0.688, 3.669, 6.977], [-3.21, 4.128, 6.977], [-4.128, 6.421, 6.977], [-5.045, 8.714, 6.977]]}}, {"contact_thickness": "6 planes", "contact_strains": [0.0191, -0.0414], "area_A2": 91.19, "weight": 0.5, "values": {"electron_barrier_eV": -0.485, "hole_barrier_eV": 3.479, "work_function_of_slab_underside_eV": 5.002, "vacuum_level_change_on_adding_sheet_eV": -0.559, "rigid_work_of_separation_J_per_m2": 0.421, "spacing_between_outer_planes_A": 2.804}, "largest_force_eV_per_A": 0.006, "structure_from_learned_potential": {"cell_A": [[3.898, 7.797, 0.0], [-7.797, 7.797, 0.0], [0.0, 0.0, 32.796]], "symbols": ["Bi", "Br", "Bi", "O", "O", "Br", "Bi", "Br", "Bi", "O", "O", "Br", "Bi", "Br", "Bi", "O", "O", "Br", "Bi", "Br", "Bi", "O", "O", "Br", "Bi", "Br", "Bi", "O", "O", "Br", "Bi", "Br", "Bi", "O", "O", "Br", "Cu", "Cu", "Cu", "Cu", "Cu", "Cu", "Cu", "Cu", "Cu", "Cu", "Cu", "Cu", "Cu", "Cu", "Cu", "Cu", "Cu", "Cu", "Cu", "Cu", "Cu", "Cu", "Cu", "Cu", "Cu", "Cu", "Cu", "Cu", "Cu", "Cu", "Cu", "Cu", "Cu", "Cu", "Cu", "Cu", "Cu", "Cu", "Cu", "Cu", "Cu", "Cu", "Cu", "Cu", "Cu", "Cu", "Cu", "Cu", "Cu", "Cu", "Cu", "Cu", "Cu", "Cu", "Cu", "Cu", "Cu", "Cu", "Cu", "Cu", "Cu", "Cu", "Cu", "Cu", "Cu", "Cu", "Cu", "Cu", "Cu", "Cu", "Cu", "Cu", "Cu", "Cu", "Cu", "Cu", "Cu", "Cu", "Cu", "Cu", "Cu", "Cu", "Cu", "Cu", "Cu", "Cu", "Cu", "Cu", "Cu", "Cu", "Cu", "Cu", "Cu", "Cu", "Cu", "Cu", "Cu", "Cu", "Cu", "Cu", "Cu", "Cu"], "positions_A": [[-7.846, 17.375, 24.198], [-5.891, 19.323, 25.794], [-5.902, 19.326, 21.695], [-7.844, 19.323, 22.925], [-5.898, 17.376, 22.92], [-7.842, 17.399, 19.993], [-7.844, 21.275, 24.198], [-5.896, 23.219, 25.796], [-5.897, 23.223, 21.691], [-7.847, 23.218, 22.918], [-5.897, 21.276, 22.919], [-7.853, 21.248, 20.016], [-7.847, 25.173, 24.191], [-5.899, 27.118, 25.793], [-5.894, 27.118, 21.699], [-7.85, 27.119, 22.916], [-5.894, 25.167, 22.922], [-7.825, 25.139, 20.038], [-3.95, 13.476, 24.193], [-1.998, 15.425, 25.792], [-1.998, 15.417, 21.699], [-3.947, 15.425, 22.92], [-1.997, 13.476, 22.923], [-3.913, 13.459, 20.015], [-3.945, 17.378, 24.191], [-1.998, 19.321, 25.794], [-1.998, 19.324, 21.686], [-3.943, 19.326, 22.912], [-1.999, 17.377, 22.91], [-3.979, 17.394, 20.016], [-3.946, 21.273, 24.189], [-1.995, 23.218, 25.792], [-2.0, 23.23, 21.698], [-3.944, 23.227, 22.918], [-1.996, 21.271, 22.91], [-3.96, 21.313, 20.03], [-4.351, 4.977, 17.381], [-5.286, 7.268, 17.3], [-6.19, 9.548, 17.306], [0.0, -0.082, 17.296], [-0.912, 2.211, 17.383], [-1.837, 4.487, 17.296], [-2.743, 6.803, 17.316], [-3.665, 9.1, 17.397], [-4.601, 11.387, 17.309], [0.702, 4.04, 17.31], [-0.234, 6.327, 17.392], [-1.151, 8.629, 17.332], [-2.063, 10.942, 17.294], [-2.987, 13.218, 17.377], [2.292, 5.884, 17.311], [1.386, 8.158, 17.3], [0.456, 10.454, 17.372], [-1.835, 12.383, 15.278], [-6.65, 6.88, 15.278], [0.229, 1.376, 15.278], [2.522, 7.338, 15.278], [1.605, 9.632, 15.278], [-3.21, 4.128, 15.278], [-4.128, 6.421, 15.278], [-5.045, 8.714, 15.278], [-5.962, 11.007, 15.278], [-0.688, 3.669, 15.278], [-1.605, 5.962, 15.278], [-2.522, 8.256, 15.278], [-3.44, 10.549, 15.278], [-4.357, 12.842, 15.278], [0.917, 5.504, 15.278], [0.0, 7.797, 15.278], [-0.917, 10.09, 15.278], [-3.21, 11.925, 13.211], [-4.128, 14.218, 13.211], [2.752, 8.714, 13.211], [1.147, 6.88, 13.211], [0.229, 9.173, 13.211], [-0.688, 11.466, 13.211], [-5.504, 5.962, 13.211], [-6.421, 8.256, 13.211], [0.459, 2.752, 13.211], [-2.064, 3.21, 13.211], [-2.981, 5.504, 13.211], [-3.898, 7.797, 13.211], [-4.816, 10.09, 13.211], [2.064, 4.586, 13.211], [-0.459, 5.045, 13.211], [-1.376, 7.338, 13.211], [-2.293, 9.632, 13.211], [-4.586, 11.466, 11.135], [2.293, 5.962, 11.135], [1.376, 8.256, 11.135], [-0.229, 6.421, 11.135], [-1.147, 8.714, 11.135], [-2.064, 11.007, 11.135], [-2.981, 13.301, 11.135], [0.0, 0.0, 11.135], [-0.917, 2.293, 11.135], [0.459, 10.549, 11.135], [-4.357, 5.045, 11.135], [-5.274, 7.338, 11.135], [-6.192, 9.632, 11.135], [0.688, 4.128, 11.135], [-1.835, 4.586, 11.135], [-2.752, 6.88, 11.135], [-3.669, 9.173, 11.135], [-5.962, 11.007, 9.063], [0.917, 5.504, 9.063], [0.0, 7.797, 9.063], [-1.605, 5.962, 9.063], [-2.522, 8.256, 9.063], [-3.44, 10.549, 9.063], [-4.357, 12.842, 9.063], [2.522, 7.338, 9.063], [1.605, 9.632, 9.063], [-0.917, 10.09, 9.063], [-1.835, 12.383, 9.063], [-6.65, 6.88, 9.063], [0.229, 1.376, 9.063], [-0.688, 3.669, 9.063], [-3.21, 4.128, 9.063], [-4.128, 6.421, 9.063], [-5.045, 8.714, 9.063], [0.459, 2.752, 7.0], [-0.459, 5.045, 7.0], [-1.376, 7.338, 7.0], [-2.981, 5.504, 7.0], [-3.898, 7.797, 7.0], [-4.816, 10.09, 7.0], [2.064, 4.586, 7.0], [1.147, 6.88, 7.0], [0.229, 9.173, 7.0], [-2.293, 9.632, 7.0], [-3.21, 11.925, 7.0], [-4.128, 14.218, 7.0], [2.752, 8.714, 7.0], [-2.064, 3.21, 7.0], [-0.688, 11.466, 7.0], [-5.504, 5.962, 7.0], [-6.421, 8.256, 7.0]]}, "structure_after_dft": {"cell_A": [[3.898, 7.797, 0.0], [-7.797, 7.797, 0.0], [0.0, 0.0, 32.796]], "symbols": ["Bi", "Br", "Bi", "O", "O", "Br", "Bi", "Br", "Bi", "O", "O", "Br", "Bi", "Br", "Bi", "O", "O", "Br", "Bi", "Br", "Bi", "O", "O", "Br", "Bi", "Br", "Bi", "O", "O", "Br", "Bi", "Br", "Bi", "O", "O", "Br", "Cu", "Cu", "Cu", "Cu", "Cu", "Cu", "Cu", "Cu", "Cu", "Cu", "Cu", "Cu", "Cu", "Cu", "Cu", "Cu", "Cu", "Cu", "Cu", "Cu", "Cu", "Cu", "Cu", "Cu", "Cu", "Cu", "Cu", "Cu", "Cu", "Cu", "Cu", "Cu", "Cu", "Cu", "Cu", "Cu", "Cu", "Cu", "Cu", "Cu", "Cu", "Cu", "Cu", "Cu", "Cu", "Cu", "Cu", "Cu", "Cu", "Cu", "Cu", "Cu", "Cu", "Cu", "Cu", "Cu", "Cu", "Cu", "Cu", "Cu", "Cu", "Cu", "Cu", "Cu", "Cu", "Cu", "Cu", "Cu", "Cu", "Cu", "Cu", "Cu", "Cu", "Cu", "Cu", "Cu", "Cu", "Cu", "Cu", "Cu", "Cu", "Cu", "Cu", "Cu", "Cu", "Cu", "Cu", "Cu", "Cu", "Cu", "Cu", "Cu", "Cu", "Cu", "Cu", "Cu", "Cu", "Cu", "Cu", "Cu", "Cu", "Cu"], "positions_A": [[-7.844, 17.376, 24.231], [-5.894, 19.325, 25.812], [-5.896, 19.326, 21.736], [-7.844, 19.325, 22.972], [-5.896, 17.376, 22.97], [-7.843, 17.382, 20.105], [-7.844, 21.274, 24.231], [-5.896, 23.223, 25.813], [-5.895, 23.224, 21.736], [-7.846, 23.222, 22.969], [-5.896, 21.275, 22.971], [-7.848, 21.268, 20.105], [-7.845, 25.172, 24.229], [-5.897, 27.122, 25.812], [-5.894, 27.121, 21.735], [-7.845, 27.12, 22.968], [-5.895, 25.172, 22.971], [-7.834, 25.16, 20.107], [-3.947, 13.477, 24.228], [-1.999, 15.427, 25.811], [-1.997, 15.423, 21.735], [-3.946, 15.427, 22.97], [-1.996, 13.477, 22.97], [-3.935, 13.47, 20.111], [-3.945, 17.376, 24.228], [-1.997, 19.324, 25.811], [-1.997, 19.325, 21.735], [-3.945, 19.327, 22.968], [-1.997, 17.376, 22.966], [-3.959, 17.381, 20.109], [-3.945, 21.275, 24.229], [-1.995, 23.223, 25.812], [-1.997, 23.227, 21.734], [-3.945, 23.225, 22.97], [-1.996, 21.273, 22.966], [-3.953, 21.287, 20.106], [-4.354, 4.978, 17.33], [-5.28, 7.274, 17.285], [-6.189, 9.562, 17.295], [0.002, -0.071, 17.29], [-0.918, 2.226, 17.323], [-1.834, 4.508, 17.284], [-2.745, 6.814, 17.293], [-3.665, 9.105, 17.341], [-4.594, 11.399, 17.288], [0.698, 4.054, 17.288], [-0.23, 6.348, 17.338], [-1.147, 8.641, 17.3], [-2.062, 10.946, 17.283], [-2.978, 13.229, 17.321], [2.294, 5.897, 17.298], [1.384, 8.178, 17.284], [0.461, 10.476, 17.32], [-1.835, 12.383, 15.255], [-6.65, 6.88, 15.255], [0.229, 1.376, 15.255], [2.522, 7.338, 15.255], [1.605, 9.632, 15.255], [-3.21, 4.128, 15.255], [-4.128, 6.421, 15.255], [-5.045, 8.714, 15.255], [-5.962, 11.007, 15.255], [-0.688, 3.669, 15.255], [-1.605, 5.962, 15.255], [-2.522, 8.256, 15.255], [-3.44, 10.549, 15.255], [-4.357, 12.842, 15.255], [0.917, 5.504, 15.255], [0.0, 7.797, 15.255], [-0.917, 10.09, 15.255], [-3.21, 11.925, 13.191], [-4.128, 14.218, 13.191], [2.752, 8.714, 13.191], [1.147, 6.88, 13.191], [0.229, 9.173, 13.191], [-0.688, 11.466, 13.191], [-5.504, 5.962, 13.191], [-6.421, 8.256, 13.191], [0.459, 2.752, 13.191], [-2.064, 3.21, 13.191], [-2.981, 5.504, 13.191], [-3.898, 7.797, 13.191], [-4.816, 10.09, 13.191], [2.064, 4.586, 13.191], [-0.459, 5.045, 13.191], [-1.376, 7.338, 13.191], [-2.293, 9.632, 13.191], [-4.586, 11.466, 11.118], [2.293, 5.962, 11.118], [1.376, 8.256, 11.118], [-0.229, 6.421, 11.118], [-1.147, 8.714, 11.118], [-2.064, 11.007, 11.118], [-2.981, 13.301, 11.118], [0.0, 0.0, 11.118], [-0.917, 2.293, 11.118], [0.459, 10.549, 11.118], [-4.357, 5.045, 11.118], [-5.274, 7.338, 11.118], [-6.192, 9.632, 11.118], [0.688, 4.128, 11.118], [-1.835, 4.586, 11.118], [-2.752, 6.88, 11.118], [-3.669, 9.173, 11.118], [-5.962, 11.007, 9.05], [0.917, 5.504, 9.05], [0.0, 7.797, 9.05], [-1.605, 5.962, 9.05], [-2.522, 8.256, 9.05], [-3.44, 10.549, 9.05], [-4.357, 12.842, 9.05], [2.522, 7.338, 9.05], [1.605, 9.632, 9.05], [-0.917, 10.09, 9.05], [-1.835, 12.383, 9.05], [-6.65, 6.88, 9.05], [0.229, 1.376, 9.05], [-0.688, 3.669, 9.05], [-3.21, 4.128, 9.05], [-4.128, 6.421, 9.05], [-5.045, 8.714, 9.05], [0.459, 2.752, 6.992], [-0.459, 5.045, 6.992], [-1.376, 7.338, 6.992], [-2.981, 5.504, 6.992], [-3.898, 7.797, 6.992], [-4.816, 10.09, 6.992], [2.064, 4.586, 6.992], [1.147, 6.88, 6.992], [0.229, 9.173, 6.992], [-2.293, 9.632, 6.992], [-3.21, 11.925, 6.992], [-4.128, 14.218, 6.992], [2.752, 8.714, 6.992], [-2.064, 3.21, 6.992], [-0.688, 11.466, 6.992], [-5.504, 5.962, 6.992], [-6.421, 8.256, 6.992]]}}], "notes_on_the_results": {"notes": ["in the slab's own method the sheet's conduction edge lies at −0.30 eV from the Fermi level, so with 0.1 eV of smearing electrons enter that band and hold the Fermi level there; the electron barrier uses HSE06's edge with its spin–orbit shift, which lies at −0.18 eV from that one", "a negative electron barrier means that there is none, and its size is overstated, by up to 0.18 eV, since in the slab's own method, which has no spin–orbit coupling, that band begins to fill so much later"]}, "run_times": ["starting structure from the learned potential PET-MAD, 2 runs (121 to 138 atoms): 43 to 47 s each on 16 vCPUs (AMD EPYC).", "r²SCAN+rVV10 relaxation in our DFT code, 2 runs (121 to 138 atoms): 1,125 to 1,519 s each on 60 vCPUs (AMD EPYC).", "r²SCAN+rVV10 single point in our DFT code, 2 runs (121 to 138 atoms): 223 to 372 s each on 60 vCPUs (AMD EPYC).", "r²SCAN+rVV10 single points on the whole and its two parts in our DFT code, 2 runs (121 to 138 atoms): 146 to 203 s each on 60 vCPUs (AMD EPYC).", "HSE06 run on the free sheet of BiOBr for its spin–orbit shifts, without the coupling, started from r²SCAN, in our DFT code (6 atoms): 557 s on 16 vCPUs (Intel Xeon).", "HSE06 run on the free sheet of BiOBr for its spin–orbit shifts, with the coupling, started from r²SCAN, in our DFT code (6 atoms): 3,389 s on 16 vCPUs (Intel Xeon)."]}